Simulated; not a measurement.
{"formula": "SrPd5Te2", "space_group": "Immm", "property": "relaxed structure and formation energy", "method": {"name": "r²SCAN", "program": "our DFT code", "known_error": "On compounds other than oxides and halides in our tests, it missed measured formation enthalpies by 0.06 eV per atom and volumes by 1.6% on average. Its competing phases and elements may have used any of our builds. Put on one zero, their energies agreed within 0.13 meV per atom in nine of ten, but about one magnetic run in fifty ended in another state."}, "notes": ["A learned potential took the relaxation's first steps, and DFT finished it. No distortion of lower symmetry was looked for, except any that an order of spins or orbitals brings, so the crystal may be unstable against one.", "The values with spin–orbit coupling rest on a further run, with no atom moved. All the others leave it out. In our tests on six compounds, our DFT code and VASP differed by 0.01 eV per atom on average in the coupling's effect on the formation energy.", "The hull is built from a list of measured and predicted phases of these elements, in the same method. Most of those were relaxed by a learned potential and then loosely by DFT, which in a few left the potential's cell as it was.", "In our tests the cohesive energies of 22 transition metals missed by 0.4 eV per atom on average, and a compound carries its elements' errors in proportion.", "The states at the Fermi level are averaged over about 0.1 eV.", "A label such as Pd1 counts that element's sites, in the structure's order.", "Our list of phases has no other structure of this formula, so none was compared."], "structure": {"cell": {"a": 4.348, "b": 7.342, "c": 10.325}, "sites": [["Sr", "2a", 0, 0, 0], ["Pd", "2d", 0.5, 0, 0.5], ["Pd", "8l", 0, 0.1861, 0.3637], ["Te", "4j", 0.5, 0, 0.2515]], "relaxed_in": "r²SCAN", "before_relaxation": {"source": "a calculated one from the Alexandria database", "space_group": "Immm", "cell": {"a": 4.349, "b": 7.395, "c": 10.459}, "sites": [["Sr", "2a", 0, 0, 0], ["Pd", "2d", 0.5, 0, 0.5], ["Pd", "8l", 0, 0.1877, 0.3634], ["Te", "4j", 0.5, 0, 0.2527]]}}, "values": {"formation_energy_eV_per_atom": -0.543, "energy_above_hull_meV_per_atom": 123, "cohesive_energy_eV_per_atom": 3.9, "band_gap_eV": 0.0, "states_at_fermi_level_per_eV_per_atom": 0.53, "unenhanced_sommerfeld_coefficient_mJ_per_K2_per_mol_of_atoms": 1.25, "density_g_per_cm3": 8.82, "volume_Å3_per_atom": 20.6, "magnetic_order": "none", "formation_energy_with_spin_orbit_eV_per_atom": -0.533, "band_gap_with_spin_orbit_eV": 0.0, "states_at_fermi_level_with_spin_orbit_per_eV_per_atom": 0.54, "dimensions_of_bonding": 3, "is_polar": false, "nearest_neighbours_Å": {"Pd–Te": 2.57, "Sr–Te": 3.39}, "neighbours": {"Sr": "4 Te at 3.39 Å [SrTe₄ square, angles 80 to 100°]", "Pd1": "2 Te at 2.57 Å (180° apart) and 8 Pd at 2.93 Å", "Pd2": "3 Te (1 at 2.59 and 2 at 2.82 Å) and 6 Pd (4 at 2.73 to 2.93 and 2 at 3.33 Å)", "Te": "7 Pd (1 at 2.57, 2 at 2.59 and 4 at 2.82 Å) and 2 Sr at 3.39 Å"}, "shortest_distances_of_other_pairs_Å": {"Sr–Pd": 3.47}, "lowest_mixture_of_other_formulas": [{"formula": "Pd5Te", "space_group": "C2/m", "share_of_atoms": 0.75, "formation_energy_eV_per_atom": -0.208, "structure_is_by_analogy": true}, {"formula": "SrTe", "space_group": "Fm-3m", "share_of_atoms": 0.25, "formation_energy_eV_per_atom": -2.041, "structure_is_from": "the Materials Project"}], "energy_above_that_mixture_meV_per_atom": 123}, "notes_on_the_results": {"notes": ["Through its 4 Te, Sr shares edges with 2 Sr and 4 Pd, and corners with 20 Pd. Through its 2 Te, Pd1 shares corners with 4 Sr and 12 Pd (Pd–Te–Pd 66 to 117°). Through its 3 Te, Pd2 shares edges with 1 Sr and 3 Pd, and corners with 4 Sr and 12 Pd (Pd–Te–Pd 66 to 131°).", "The formation energy is relative to fcc Sr (ferromagnetic in r²SCAN, unlike the real metal; the moments lower that metal by about 8 meV per Sr atom), fcc Pd (ferromagnetic in r²SCAN, unlike the real metal; the moments lower that metal by about 10 meV per Pd atom) and trigonal Te.", "No lower state came from starting with parallel spins."]}, "run_times": {"relaxation_and_ground_state": ["The learned potential PET-MAD, first guess at the structure, which DFT may not use (8 atoms): 9 s on 4 vCPUs (AMD EPYC).", "Our DFT code, r²SCAN single point, 5 runs (8 atoms): from 9 s (72 k-points, spin-polarised) to 19 s (192 k-points, spin-polarised, light settings) on 4 vCPUs (AMD EPYC), summing to 69 s.", "Our DFT code, r²SCAN relaxation (8 atoms, 288 k-points, 5 steps): 13 s on 16 vCPUs (AMD EPYC).", "Our DFT code, r²SCAN single point with band energies (8 atoms, 288 k-points, bands at 228 k-points): 10 s on 16 vCPUs (AMD EPYC).", "Our DFT code, r²SCAN single point with density of states (8 atoms, 135 k-points, 1,080-point k-mesh for the density of states): 9 s on 16 vCPUs (AMD EPYC).", "Our DFT code, r²SCAN+SOC single point with density of states (8 atoms, 135 k-points, 1,080-point k-mesh for the density of states): 30 s on 16 vCPUs (AMD EPYC).", "Together these used 22 vCPU-minutes."]}}